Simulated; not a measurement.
{"material": "A free film of tetragonal (P4₂/nmc) ZrO2 with (101) faces, 3 layers of cations thick, at its crystal's own lattice, bare", "series": ["A free film of tetragonal (P4₂/nmc) ZrO2 with (101) faces, at its crystal's own lattice, bare. What changes is the thickness.", "A free film of a compound in the phase tetragonal (P4₂/nmc) with (101) faces, 3 layers of cations thick, at its crystal's own lattice, bare. What changes is the compound.", "A free film of ZrO2 with faces that come from the fluorite cube's {111}, 3 layers of cations thick, at its crystal's own lattice, bare. What changes is the phase and its face.", "A free film of tetragonal (P4₂/nmc) ZrO2 with (101) faces, 3 layers of cations thick, bare. What changes is the strain.", "A free film of tetragonal (P4₂/nmc) ZrO2 with (101) faces, 3 layers of cations thick, at its crystal's own lattice, with both faces ended alike. What changes is the ending."], "method": "Plane-wave PAW DFT in VASP 6.6.1, with static nuclei and a 600 eV cutoff, on a neutral periodic film of Zr12O24 with 14 Å of vacuum and a dipole correction. It was cut from the crystal's r²SCAN+rVV10 structure (indexed on a cell of 3.595, 3.595 and 5.204 Å at 90.0°, 90.0° and 90.0°), with a face of 7.189 × 7.275 Å at 60.4°. Energies are on a 1×2 k-mesh that is shifted off Γ. Levels are on a 2×2 one with Γ, which can miss a band's edge, and so are HSE06's energies, as differences from r²SCAN+rVV10's. One-shot HSE06 is HSE06's energy and levels on r²SCAN+rVV10's orbitals, without self-consistency. There is no vibrational energy, substrate or electrode. The learned potential PET-MAD, with an electrostatic term of ours, relaxed 248 arrangements of a face on 1 cut between the layers of cations, with the inside held, and then 20 whole films. It also relaxed 3 starts made from the forms that like films take at another thickness or strain, in a smaller cell or in a like compound. With steps from PET-MAD, r²SCAN+rVV10 relaxed 4 structures, and this is the lowest that keeps the phase. The others ended +0.00, +0.00 and +0.08 eV from it. No larger cell was searched, and no other phase unless this film or a like one fell into it. Every atom was free, with no symmetry. The other functionals' values are single points on that structure and on its crystal's. By our own marks, a film keeps its phase if at most a twentieth of its middle layers' bonds break, as few are new, and as vectors they lie within 0.3 Å of the crystal's on average, and keep 40% of the differences between their lengths. A bond that moves by over 1.2 Å counts as broken.", "known_errors": ["r²SCAN+rVV10's bare surface energies, as means over Wulff shapes, against 17 measured on oxides, nearly all by calorimetry on powders: 28% off on average (our mark is 25%), and 7 are too large in size; the changes between them are 79% off (mark 50%), and 37 of 49 go the right way. This missed our marks. The measurements disagree too: monoclinic ZrO2 has 3.45 J/m² by its heat of solution (Radha et al., 2009), and 1.93 by that of adsorbing water (Drazin and Castro, 2015).", "r²SCAN+rVV10's shifts of the outer atoms, against 18 from diffraction on TiO2, Al2O3, MgO and ZnO: 64% off on average (our mark is 40%), and 12 are too large in size; 16 of 18 have the right sign. This missed our marks.", "The crystals' ionisation energies in HSE06, one-shot or self-consistent, against 9 from photoemission on oxides and GaN: 7% off on average (our mark is 10%), and 3 are too large in size; the changes between them are 71% off (mark 50%), and 24 of 27 go the right way. This missed our marks.", "A search with twice the effort, from another seed, found a lower form, by over 0.02 J/m², in 0 of 40 bare films that keep their phase. The largest gain was 0.00 J/m², or 0% of their mean surface energy.", "The records give the forms so found, but a film with no such start may have missed as much.", "In PBEsol, Quantum ESPRESSO's energies for each area differ from VASP's by 1.1% on average, in 82 of our bare films.", "On average over the 319 of our bare ZrO2 films that had both, one-shot HSE06 differs from self-consistent HSE06 by 0.2% in the energy for each area, +0.05 eV (+0.6%) in the ionisation energy and +0.12 eV (+2.4%) in the gap."], "thickness_at_the_crystal's_density_nm": 0.89, "r²SCAN+rVV10_phase": "Of the 64 bonds that its middle has as cut, it has broken 0, and it has made 0 new. As vectors they lie 0.09 Å from the crystal's, and have 81% of the differences between their lengths. The coordination there is 7.1. So it keeps its phase.", "energies": {"about": "The film's energy over that of its crystal, for the area of its two faces, so it's their mean.", "surface_energy_J_per_m2": {"r²SCAN+rVV10": 1.447, "r²SCAN": 1.227, "PBEsol": 1.182, "LDA": 1.407, "one-shot HSE06": 1.149, "HSE06": 1.148, "spread_as_percent_of_the_main_value": 21}, "the_compound's_usual_phase": "monoclinic (P2₁/c)", "the_film's_energy_over_that_phase's_crystal_meV_per_cation": {"r²SCAN+rVV10": 745.5, "r²SCAN": 660.3, "PBEsol": 637.8, "LDA": 720.0, "one-shot HSE06": 640.3, "HSE06": 638.2}, "its_own_crystal's_part_of_that_meV_per_cation": {"r²SCAN+rVV10": 60.9, "r²SCAN": 79.8, "PBEsol": 78.7, "LDA": 54.7, "one-shot HSE06": 96.6, "HSE06": 95.3}}, "r²SCAN+rVV10_stress": {"about": "The film's stress beyond its crystal's, as the mean of its two faces. It's positive where a face would shrink, and x is along the cell's first axis.", "surface_stress_N_per_m": {"xx": 5.51, "yy": 4.46, "xy": -0.03}}, "levels_eV": {"the_top's_vacuum_over_the_bottom's": {"r²SCAN+rVV10": 0.0, "r²SCAN": 0.0, "PBEsol": 0.0, "LDA": 0.0, "HSE06": 0.0}, "about_the_edges": "Against the vacuum beside each face. The film's own edges are its last filled and first empty levels, wherever in the film they lie. The crystal's edges are those of the bulk, placed by the mean potential at the middle layers' cations, so they leave out surface states and confinement.", "the_film's_own_edges": {"r²SCAN+rVV10": {"top": {"ionisation_energy": 7.16, "electron_affinity": 2.9}, "bottom": {"ionisation_energy": 7.16, "electron_affinity": 2.9}, "gap": 4.26}, "one-shot HSE06": {"top": {"ionisation_energy": 7.9, "electron_affinity": 2.41}, "bottom": {"ionisation_energy": 7.9, "electron_affinity": 2.41}, "gap": 5.49}, "HSE06": {"top": {"ionisation_energy": 7.84, "electron_affinity": 2.47}, "bottom": {"ionisation_energy": 7.84, "electron_affinity": 2.47}, "gap": 5.37}}, "the_crystal's_edges": {"r²SCAN+rVV10": {"top": {"ionisation_energy": 7.6, "electron_affinity": 3.01}, "bottom": {"ionisation_energy": 7.6, "electron_affinity": 3.01}, "gap": 4.59}, "one-shot HSE06": {"top": {"ionisation_energy": 8.31, "electron_affinity": 2.52}, "bottom": {"ionisation_energy": 8.31, "electron_affinity": 2.52}, "gap": 5.79}, "HSE06": {"top": {"ionisation_energy": 8.28, "electron_affinity": 2.58}, "bottom": {"ionisation_energy": 8.28, "electron_affinity": 2.58}, "gap": 5.7}}}, "r²SCAN+rVV10_structure": {"about": "Coordinations are Hoppe's effective ones, with their weighted bond lengths. An anion's charge is Bader's, with its hydrogens'. A face's anions are those down to 1.2 Å under its outer layer of cations.", "space_group_within_0.05_A": "P2_1/m", "its_cut_leaves_two_like_faces": true, "the_crystal": {"coordination": 6.7, "bond_A": 2.156, "bader_charge_e": 2.69, "anions": ["8 O on 4 cations at 2.23 Å, -1.34 e"]}, "layers_of_cations_from_the_top": {"coordination": [6.0, 7.1, 6.0], "bond_A": [2.163, 2.164, 2.163], "bader_charge_e": [2.67, 2.7, 2.67]}, "spacings_between_them_A": [2.903, 2.903], "their_changes_from_the_crystal's_percent": [-1.8, -1.8], "each_face's_anions_and_any_foreign_ones_inside": {"top": ["4 O on 3 cations at 2.24 Å, -1.34 e", "4 O on 4 cations at 2.21 Å, -1.34 e"], "bottom": ["4 O on 3 cations at 2.24 Å, -1.34 e", "4 O on 4 cations at 2.21 Å, -1.34 e"]}, "cell_A": [[7.189, 0.0, 0.0], [3.595, 6.325, 0.0], [0.0, 0.0, 21.6]], "fractional_positions": {"O": "0.6190 0.2624 0.6748; 0.1189 0.2624 0.6748; 0.1457 0.7089 0.6663; 0.6457 0.7089 0.6662; 0.7835 0.9332 0.6058; 0.2835 0.9332 0.6058; 0.3127 0.3750 0.5938; 0.8126 0.3750 0.5938; 0.4534 0.5931 0.5399; 0.9535 0.5931 0.5399; 0.9803 0.0398 0.5296; 0.4803 0.0398 0.5296; 0.1199 0.2608 0.4704; 0.6199 0.2607 0.4704; 0.1463 0.7074 0.4601; 0.6463 0.7074 0.4601; 0.7870 0.9255 0.4062; 0.2869 0.9256 0.4062; 0.3166 0.3673 0.3942; 0.8166 0.3673 0.3942; 0.9543 0.5916 0.3338; 0.4543 0.5917 0.3337; 0.4805 0.0381 0.3252; 0.9803 0.0381 0.3252", "Zr": "0.4695 0.5612 0.6374; 0.9695 0.5612 0.6374; 0.9606 0.0792 0.6315; 0.4606 0.0791 0.6315; 0.8031 0.8941 0.5025; 0.3031 0.8941 0.5025; 0.2971 0.4064 0.4975; 0.7971 0.4064 0.4975; 0.1399 0.2215 0.3685; 0.6400 0.2213 0.3685; 0.6304 0.7393 0.3626; 0.1304 0.7394 0.3626"}}, "run_times": ["a crystal's r²SCAN+rVV10 relaxation in VASP, with steps from PET-MAD, 2 runs (12 atoms): 274 to 305 s each on 16 vCPUs (AMD EPYC).", "a search of the faces with the learned potential PET-MAD, 2 runs (36 atoms): 174 to 346 s each on 16 vCPUs (AMD EPYC, Intel Xeon).", "a film's r²SCAN+rVV10 relaxation in VASP, with steps from PET-MAD, 4 runs (36 atoms): 369 to 906 s each on 16 vCPUs (AMD EPYC, Intel Xeon).", "relaxations with the learned potential PET-MAD (36 atoms): 52 s on 8 vCPUs (Intel Xeon).", "a film's single points in VASP, in r²SCAN+rVV10, r²SCAN, PBEsol and the LDA, with Bader's charges by critic2 (36 atoms): 420 s on 16 vCPUs (AMD EPYC).", "a film's one-shot HSE06 single point in VASP, after one in r²SCAN+rVV10 (36 atoms): 412 s on 16 vCPUs (AMD EPYC).", "a film's HSE06 single point in VASP, after one in r²SCAN+rVV10 (36 atoms): 2,520 s on 32 vCPUs (Intel Xeon).", "a crystal's single points in VASP, in r²SCAN+rVV10, r²SCAN, PBEsol and the LDA, with Bader's charges by critic2 (12 atoms): 263 s on 8 vCPUs (AMD EPYC).", "a crystal's one-shot HSE06 single point in VASP, after one in r²SCAN+rVV10, 3 runs (12 atoms): 183 to 312 s each on 8 vCPUs (AMD EPYC).", "a crystal's HSE06 single point in VASP, after one in r²SCAN+rVV10, 3 runs (12 atoms): 952 to 1,488 s each on 32 vCPUs (AMD EPYC).", "a crystal's single points in VASP, in r²SCAN+rVV10, r²SCAN, PBEsol and the LDA, with Bader's charges by critic2, 2 runs (12 atoms): 155 to 179 s each on 16 vCPUs (AMD EPYC)."]}